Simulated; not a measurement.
{"material": "ZrZn₂ on Si(110)", "family": "metallic compounds on silicon and germanium", "design": {"semiconductor": "Si", "face": "(110)", "contact": "ZrZn2"}, "name": "ZrZn₂ on Si(110)", "semiconductor": "Si", "semiconductor_face": "(110)", "contact": "ZrZn2", "contact_structure": "relaxed from COD 1540924", "contact_space_group": "Fd-3m", "spin": "none, so any magnetic order is left out", "terminating_element": null, "segregated_element": null, "method": "Periodic cells of alternating semiconductor and contact, each with two interfaces and its own orientation of the contact, which takes the strain. The learned potential PET-MAD chose each cell's endings and arrangement. Our DFT code then relaxed all but the semiconductor's middle in r²SCAN (PAW, 480 eV). A barrier joins r²SCAN's Fermi level to the bulk's HSE06 band edges through the electrostatic potential in that middle, with spin–orbit coupling in the valence edge. It and the interface energy are means of the cell's two interfaces. The interface energy is against the bulk semiconductor and the strained contact, whose strain energy is the learned potential's, at the chemical potentials given, which are in the middle of any range that is left free, and against the pure element for any added atoms. That with no reservoir has each cell at the potentials that favour it least, of those that the two crystals allow. A relaxation has settled once its forces are under 0.12 eV/Å and the next step promises under 0.03 eV, or once they are under 0.35 eV/Å and two steps have gained under 0.03 eV.", "check_against_measurements": {"summary": "This method failed its comparison with measurements on such contacts. Against published barriers of 12 compound contacts on Si and Ge, half of them sputtered nitrides and most with one reading, it was 0.30 eV off (root mean square). The difference between two contacts was 0.36 eV off, which is worse than the 0.26 eV of predicting none, and had the right sign in only 7 of 18 pairs that differ by 0.2 eV or more. Three of the nitrides, including the worst miss, had an amorphous layer at the interface, which the calculation lacks, but it fails without them too. SiGe and interface energies are unchecked. So these values are this method's, and aren't known to be a real contact's.", "properties": {}}, "notes": ["every interface is clean and at 0 K; the search lets the outer 3 to 4 Å of each crystal mix, which for a reactive metal can take up most or all of the contact, as that may be only 11 Å thick", "the search is short and can miss the lowest arrangement, and the barriers have no image lowering or band bending", "the k-mesh is shifted to leave out the zone's centre, so states at a band's very edge aren't sampled; a negative barrier means that the Fermi level lies in the band, and its size is rough", "VASP supplied the band edges' small steps from the k-mesh to the true extrema, and the spin–orbit shift"], "caution": "Some of these results are doubtful; see the notes after them.", "electron_barrier_eV": 0.39, "hole_barrier_eV": 0.72, "hse06_band_gap_eV": 1.12, "interface_energy_J_per_m2": 0.23, "interface_energy_with_no_reservoir_J_per_m2": 0.59, "values_are": "means over the cells", "cells_without_a_result": 0, "barrier_standard_error_eV": 0.09, "barrier_standard_error_is": "from the difference between a cell's two interfaces", "chemical_potentials_against_the_elements_eV": {"Si": 0.0, "Zr": -0.5, "Zn": -0.25}, "cells": [{"contact_face": "(100)", "contact_strains_percent": [4.8, -1.2], "area_angstrom2": 83.7, "formula": "Si103Zn42Zr28", "electron_barrier_eV": 0.36, "hole_barrier_eV": 0.76, "interface_energy_J_per_m2": 0.27, "rough_electron_barriers_at_the_semiconductors_upper_and_lower_faces_from_the_field_in_its_middle_eV": [0.1, 0.63], "depth_of_the_deepest_atom_whose_bonding_differs_from_the_bulks_angstrom": 3.7, "k_mesh": [6, 2, 1], "largest_force_eV_per_angstrom": 0.106, "relaxation_settled": true, "thickest_mixed_layer_angstrom": 2.2, "contact_atoms": 70, "contact_atoms_over_3.6_angstrom_from_the_semiconductors": 42, "structure_from_the_learned_potential": {"lattice_angstrom": [[0.0, 5.44, 0.0], [-15.386, 0.0, 0.0], [2.711, 2.579, 38.091]], "species": ["Zn", "Zn", "Zn", "Zn", "Zn", "Zn", "Zr", "Zr", "Zr", "Zn", "Zn", "Zn", "Zn", "Zn", "Zn", "Zr", "Zr", "Zr", "Si", "Si", "Si", "Si", "Si", "Si", "Si", "Si", "Zr", "Si", "Zr", "Si", "Si", "Si", "Si", "Si", "Si", "Si", "Si", "Si", "Si", "Si", "Si", "Si", "Si", "Si", "Si", "Si", "Si", "Si", "Si", "Si", "Si", "Si", "Si", "Si", "Si", "Si", "Si", "Si", "Si", "Si", "Si", "Si", "Si", "Si", "Si", "Si", "Si", "Si", "Si", "Si", "Si", "Si", "Si", "Si", "Si", "Si", "Si", "Si", "Si", "Si", "Si", "Si", "Si", "Si", "Si", "Si", "Si", "Si", "Si", "Si", "Si", "Si", "Si", "Si", "Si", "Si", "Si", "Si", "Si", "Si", "Si", "Si", "Si", "Si", "Si", "Si", "Si", "Si", "Si", "Si", "Si", "Si", "Si", "Si", "Si", "Si", "Zr", "Zr", "Si", "Si", "Si", "Si", "Si", "Si", "Si", "Zr", "Zr", "Zr", "Zn", "Zn", "Zn", "Zn", "Zn", "Zn", "Zr", "Zr", "Zr", "Zn", "Zn", "Zn", "Zn", "Zn", "Zn", "Zr", "Zr", "Zr", "Zn", "Zn", "Zn", "Zn", "Zn", "Zn", "Zr", "Zr", "Zr", "Zn", "Zn", "Zn", "Zn", "Zn", "Zn", "Zr", "Zr", "Zr", "Zn", "Zn", "Zn", "Zn", "Zn", "Zn", "Zr", "Zr", "Zr"], "cartesian_positions_angstrom": [[-5.764, 0.222, -15.51], [-5.797, 2.899, -15.513], [-10.906, 2.916, -15.523], [-10.914, 0.25, -15.525], [-0.685, 2.912, -15.447], [-0.704, 0.226, -15.43], [-3.225, 1.56, -14.47], [-13.476, 1.662, -14.555], [-8.413, 1.581, -14.548], [-12.233, 4.274, -13.919], [-7.114, 4.333, -13.906], [-14.752, 4.305, -13.76], [-4.481, 4.208, -13.764], [-2.015, 4.195, -13.686], [-9.622, 4.272, -13.8], [-5.898, 1.493, -12.639], [-0.651, 1.425, -12.472], [-10.891, 1.778, -12.415], [-3.306, 0.202, -12.067], [-8.422, 0.361, -12.142], [-13.352, 0.4, -12.297], [-8.217, 2.893, -12.099], [-13.671, 2.633, -11.544], [-5.845, 4.053, -11.648], [-0.644, 4.061, -11.516], [-11.895, 4.207, -11.402], [-3.34, 2.889, -11.252], [-7.024, 5.441, -10.206], [-9.441, 4.257, -10.143], [-15.445, -0.102, -9.6], [-9.76, 1.495, -9.792], [-13.616, 1.348, -9.549], [-5.39, 1.534, -9.722], [-3.638, -0.021, -9.613], [-1.786, 1.407, -9.574], [-11.674, 0.128, -9.403], [-7.689, 4.109, -7.84], [-13.502, 2.729, -7.648], [-15.404, 4.083, -7.626], [-9.61, 2.694, -7.714], [-5.759, 2.751, -7.744], [-3.811, 4.061, -7.684], [-1.897, 2.716, -7.64], [-11.547, 4.051, -7.613], [-13.46, 1.358, -5.748], [-9.595, 1.342, -5.779], [-5.776, 1.376, -5.809], [-1.928, 1.35, -5.743], [-11.533, 0.014, -5.738], [-7.681, -0.024, -5.841], [-3.852, 0.008, -5.775], [-0.002, 0.021, -5.739], [-11.539, 4.08, -3.846], [-7.693, 4.08, -3.846], [-3.846, 4.08, -3.846], [0.0, 4.08, -3.846], [-9.616, 2.72, -3.846], [-5.77, 2.72, -3.846], [-1.923, 2.72, -3.846], [-13.462, 2.72, -3.846], [-9.616, 1.36, -1.923], [-5.77, 1.36, -1.923], [-1.923, 1.36, -1.923], [-13.462, 1.36, -1.923], [-7.693, 0.0, -1.923], [-3.846, 0.0, -1.923], [0.0, 0.0, -1.923], [-11.539, 0.0, -1.923], [-7.693, 4.08, 0.0], [-3.846, 4.08, 0.0], [0.0, 4.08, 0.0], [-11.539, 4.08, 0.0], [-5.77, 2.72, 0.0], [-1.923, 2.72, 0.0], [-13.462, 2.72, 0.0], [-9.616, 2.72, 0.0], [-5.77, 1.36, 1.923], [-1.923, 1.36, 1.923], [-13.462, 1.36, 1.923], [-9.616, 1.36, 1.923], [-3.846, 0.0, 1.923], [0.0, 0.0, 1.923], [-11.539, 0.0, 1.923], [-7.693, 0.0, 1.923], [-3.846, 4.08, 3.846], [0.0, 4.08, 3.846], [-11.539, 4.08, 3.846], [-7.693, 4.08, 3.846], [-1.923, 2.72, 3.846], [-13.462, 2.72, 3.846], [-9.616, 2.72, 3.846], [-5.77, 2.72, 3.846], [-1.94, 1.321, 5.739], [-13.447, 1.348, 5.791], [-9.606, 1.377, 5.798], [-5.788, 1.389, 5.8], [0.002, 0.004, 5.734], [-11.523, 0.008, 5.753], [-7.696, 0.013, 5.768], [-3.88, -0.0, 5.775], [-0.001, 3.988, 7.565], [-11.504, 4.058, 7.642], [-3.898, 4.066, 7.693], [-1.993, 2.678, 7.646], [-7.722, 4.134, 7.714], [-9.588, 2.734, 7.746], [-5.826, 2.724, 7.765], [-13.422, 2.705, 7.739], [-15.213, 0.16, 9.227], [-11.482, 0.073, 9.456], [-3.923, 0.022, 9.605], [-1.881, 1.29, 9.593], [-7.788, 5.459, 9.675], [-5.847, 1.361, 9.707], [-13.353, 1.444, 9.777], [-9.694, 1.532, 9.786], [-1.588, 3.937, 10.184], [-13.496, 4.097, 10.902], [-7.817, 3.897, 11.451], [-3.895, 3.995, 11.484], [-10.98, 2.588, 11.81], [-11.017, 5.305, 11.844], [-5.729, 2.504, 11.778], [-0.256, 2.595, 11.984], [-0.32, 0.071, 12.022], [-2.906, 1.338, 12.213], [-8.364, 1.33, 12.265], [-13.336, 1.359, 12.657], [-1.812, 4.069, 13.512], [-9.504, 4.043, 13.476], [-12.094, 4.051, 13.677], [-6.865, 4.333, 13.62], [-14.614, 4.088, 13.758], [-4.438, 4.357, 13.743], [-10.739, 1.35, 14.302], [-0.577, 1.391, 14.437], [-5.649, 1.505, 14.357], [-8.199, 2.776, 15.255], [-3.108, 2.791, 15.294], [-8.267, 0.096, 15.296], [-3.039, 0.109, 15.357], [-13.333, 2.72, 15.43], [-13.329, 5.483, 15.426], [-5.678, 4.178, 16.222], [-0.538, 4.129, 16.31], [-10.762, 4.115, 16.248], [-4.382, 1.455, 17.117], [-14.64, 1.401, 17.203], [-9.496, 1.44, 17.113], [-1.82, 1.446, 17.169], [-12.044, 1.4, 17.178], [-6.94, 1.445, 17.104], [-3.095, 4.154, 18.056], [-13.337, 4.13, 18.103], [-8.224, 4.156, 18.037], [-0.526, 5.498, 18.998], [-10.776, 5.501, 18.966], [-5.656, 5.516, 18.931], [-0.523, 2.784, 18.997], [-10.779, 2.786, 18.966], [-5.658, 2.803, 18.934], [-3.087, 1.432, 19.861], [-13.348, 1.415, 19.901], [-8.224, 1.433, 19.845], [-1.806, 4.145, 20.793], [-12.07, 4.136, 20.81], [-6.937, 4.157, 20.752], [-14.63, 4.137, 20.835], [-9.503, 4.153, 20.769], [-4.376, 4.151, 20.766], [-0.517, 1.421, 21.689], [-10.802, 1.446, 21.665], [-5.653, 1.442, 21.597]]}, "structure_relaxed_in_r2scan": {"lattice_angstrom": [[0.0, 5.44, 0.0], [-15.386, 0.0, 0.0], [2.678, 2.509, 38.163]], "species": ["Zn", "Zn", "Zn", "Zn", "Zn", "Zn", "Zr", "Zr", "Zr", "Zn", "Zn", "Zn", "Zn", "Zn", "Zn", "Zr", "Zr", "Zr", "Si", "Si", "Si", "Si", "Si", "Si", "Si", "Si", "Zr", "Si", "Zr", "Si", "Si", "Si", "Si", "Si", "Si", "Si", "Si", "Si", "Si", "Si", "Si", "Si", "Si", "Si", "Si", "Si", "Si", "Si", "Si", "Si", "Si", "Si", "Si", "Si", "Si", "Si", "Si", "Si", "Si", "Si", "Si", "Si", "Si", "Si", "Si", "Si", "Si", "Si", "Si", "Si", "Si", "Si", "Si", "Si", "Si", "Si", "Si", "Si", "Si", "Si", "Si", "Si", "Si", "Si", "Si", "Si", "Si", "Si", "Si", "Si", "Si", "Si", "Si", "Si", "Si", "Si", "Si", "Si", "Si", "Si", "Si", "Si", "Si", "Si", "Si", "Si", "Si", "Si", "Si", "Si", "Si", "Si", "Si", "Si", "Si", "Si", "Zr", "Zr", "Si", "Si", "Si", "Si", "Si", "Si", "Si", "Zr", "Zr", "Zr", "Zn", "Zn", "Zn", "Zn", "Zn", "Zn", "Zr", "Zr", "Zr", "Zn", "Zn", "Zn", "Zn", "Zn", "Zn", "Zr", "Zr", "Zr", "Zn", "Zn", "Zn", "Zn", "Zn", "Zn", "Zr", "Zr", "Zr", "Zn", "Zn", "Zn", "Zn", "Zn", "Zn", "Zr", "Zr", "Zr", "Zn", "Zn", "Zn", "Zn", "Zn", "Zn", "Zr", "Zr", "Zr"], "cartesian_positions_angstrom": [[-5.724, 0.293, -15.541], [-5.77, 2.969, -15.551], [-10.887, 2.97, -15.567], [-10.896, 0.318, -15.574], [-0.656, 2.976, -15.503], [-0.67, 0.296, -15.463], [-3.175, 1.644, -14.478], [-13.463, 1.722, -14.611], [-8.387, 1.665, -14.62], [-12.194, 4.322, -13.955], [-7.1, 4.442, -13.936], [-14.732, 4.362, -13.782], [-4.473, 4.287, -13.774], [-1.984, 4.272, -13.747], [-9.598, 4.368, -13.85], [-5.888, 1.486, -12.64], [-0.597, 1.46, -12.505], [-10.832, 1.889, -12.424], [-3.222, 0.255, -12.043], [-8.42, 0.5, -12.161], [-13.292, 0.472, -12.365], [-8.186, 2.969, -12.171], [-13.669, 2.654, -11.504], [-5.863, 4.059, -11.652], [-0.644, 4.079, -11.535], [-11.91, 4.241, -11.406], [-3.314, 2.979, -11.402], [-7.028, 5.514, -10.256], [-9.422, 4.314, -10.154], [-15.497, -0.07, -9.602], [-9.818, 1.518, -9.804], [-13.638, 1.35, -9.54], [-5.318, 1.521, -9.729], [-3.707, -0.166, -9.574], [-1.93, 1.367, -9.601], [-11.705, 0.119, -9.369], [-7.714, 4.1, -7.838], [-13.509, 2.732, -7.642], [-15.434, 4.07, -7.642], [-9.596, 2.67, -7.703], [-5.781, 2.724, -7.751], [-3.826, 4.008, -7.618], [-1.913, 2.665, -7.638], [-11.54, 4.036, -7.6], [-13.472, 1.351, -5.748], [-9.602, 1.323, -5.771], [-5.795, 1.364, -5.808], [-1.927, 1.331, -5.728], [-11.541, 0.007, -5.736], [-7.691, -0.048, -5.84], [-3.862, 0.003, -5.76], [-0.007, 0.004, -5.746], [-11.539, 4.08, -3.846], [-7.693, 4.08, -3.846], [-3.846, 4.08, -3.846], [0.0, 4.08, -3.846], [-9.616, 2.72, -3.846], [-5.77, 2.72, -3.846], [-1.923, 2.72, -3.846], [-13.462, 2.72, -3.846], [-9.616, 1.36, -1.923], [-5.77, 1.36, -1.923], [-1.923, 1.36, -1.923], [-13.462, 1.36, -1.923], [-7.693, 0.0, -1.923], [-3.846, 0.0, -1.923], [0.0, 0.0, -1.923], [-11.539, 0.0, -1.923], [-7.693, 4.08, 0.0], [-3.846, 4.08, 0.0], [0.0, 4.08, 0.0], [-11.539, 4.08, 0.0], [-5.77, 2.72, 0.0], [-1.923, 2.72, 0.0], [-13.462, 2.72, 0.0], [-9.616, 2.72, 0.0], [-5.77, 1.36, 1.923], [-1.923, 1.36, 1.923], [-13.462, 1.36, 1.923], [-9.616, 1.36, 1.923], [-3.846, 0.0, 1.923], [0.0, 0.0, 1.923], [-11.539, 0.0, 1.923], [-7.693, 0.0, 1.923], [-3.846, 4.08, 3.846], [0.0, 4.08, 3.846], [-11.539, 4.08, 3.846], [-7.693, 4.08, 3.846], [-1.923, 2.72, 3.846], [-13.462, 2.72, 3.846], [-9.616, 2.72, 3.846], [-5.77, 2.72, 3.846], [-1.934, 1.32, 5.733], [-13.447, 1.344, 5.782], [-9.602, 1.386, 5.806], [-5.781, 1.397, 5.804], [0.004, -0.012, 5.744], [-11.517, 0.01, 5.752], [-7.69, 0.024, 5.765], [-3.872, -0.004, 5.786], [0.012, 3.988, 7.59], [-11.504, 4.068, 7.645], [-3.862, 4.069, 7.715], [-1.974, 2.634, 7.656], [-7.719, 4.165, 7.72], [-9.581, 2.75, 7.757], [-5.812, 2.756, 7.759], [-13.416, 2.687, 7.736], [-15.2, 0.204, 9.215], [-11.478, 0.097, 9.455], [-3.912, 0.064, 9.617], [-1.866, 1.325, 9.643], [-7.772, 5.497, 9.677], [-5.833, 1.405, 9.696], [-13.345, 1.48, 9.794], [-9.728, 1.596, 9.818], [-1.599, 3.98, 10.154], [-13.514, 4.165, 10.881], [-7.799, 3.886, 11.412], [-3.885, 4.025, 11.508], [-10.968, 2.592, 11.816], [-10.995, 5.245, 11.827], [-5.711, 2.533, 11.774], [-0.278, 2.602, 11.957], [-0.346, 0.068, 12.045], [-2.92, 1.332, 12.208], [-8.348, 1.287, 12.247], [-13.356, 1.341, 12.623], [-1.812, 4.05, 13.545], [-9.513, 4.002, 13.463], [-12.121, 4.046, 13.66], [-6.883, 4.31, 13.608], [-14.619, 4.068, 13.737], [-4.438, 4.381, 13.763], [-10.742, 1.329, 14.286], [-0.586, 1.392, 14.437], [-5.671, 1.51, 14.357], [-8.211, 2.774, 15.272], [-3.12, 2.796, 15.322], [-8.266, 0.096, 15.288], [-3.054, 0.117, 15.389], [-13.341, 2.702, 15.415], [-13.339, 5.483, 15.41], [-5.701, 4.182, 16.211], [-0.557, 4.12, 16.327], [-10.74, 4.098, 16.218], [-4.39, 1.464, 17.147], [-14.644, 1.391, 17.2], [-9.504, 1.423, 17.125], [-1.826, 1.45, 17.195], [-12.052, 1.396, 17.172], [-6.95, 1.441, 17.12], [-3.117, 4.161, 18.083], [-13.339, 4.127, 18.082], [-8.226, 4.15, 18.064], [-0.528, 5.497, 19.009], [-10.782, 5.492, 18.967], [-5.671, 5.515, 18.958], [-0.527, 2.783, 19.005], [-10.785, 2.776, 18.975], [-5.672, 2.799, 18.956], [-3.081, 1.441, 19.894], [-13.347, 1.411, 19.905], [-8.243, 1.409, 19.883], [-1.804, 4.146, 20.822], [-12.085, 4.143, 20.807], [-6.944, 4.148, 20.768], [-14.636, 4.124, 20.848], [-9.519, 4.144, 20.781], [-4.375, 4.151, 20.78], [-0.509, 1.424, 21.717], [-10.835, 1.451, 21.701], [-5.651, 1.439, 21.621]]}}, {"contact_face": "(110)", "contact_strains_percent": [4.8, 4.8], "area_angstrom2": 41.8, "formula": "Si56Zn22Zr16", "electron_barrier_eV": 0.49, "hole_barrier_eV": 0.63, "interface_energy_J_per_m2": -0.02, "k_mesh": [6, 4, 1], "largest_force_eV_per_angstrom": 0.104, "relaxation_settled": true, "thickest_mixed_layer_angstrom": 2.0, "contact_atoms": 38, "contact_atoms_over_3.6_angstrom_from_the_semiconductors": 24, "structure_from_the_learned_potential": {"lattice_angstrom": [[0.0, 5.44, 0.0], [-7.693, 0.0, 0.0], [0.937, 2.359, 42.626]], "species": ["Zr", "Zr", "Zn", "Zn", "Zn", "Zn", "Zn", "Zn", "Zr", "Zr", "Si", "Zr", "Zr", "Si", "Si", "Si", "Si", "Si", "Si", "Si", "Si", "Si", "Si", "Si", "Si", "Si", "Si", "Si", "Si", "Si", "Si", "Si", "Si", "Si", "Si", "Si", "Si", "Si", "Si", "Si", "Si", "Si", "Si", "Si", "Si", "Si", "Si", "Si", "Si", "Si", "Si", "Si", "Si", "Si", "Si", "Si", "Si", "Si", "Si", "Si", "Si", "Si", "Si", "Si", "Zr", "Zr", "Si", "Si", "Si", "Si", "Zr", "Zr", "Zn", "Zn", "Zn", "Zn", "Zn", "Zn", "Zr", "Zr", "Zn", "Zn", "Zn", "Zn", "Zr", "Zr", "Zn", "Zn", "Zn", "Zn", "Zr", "Zr", "Zn", "Zn"], "cartesian_positions_angstrom": [[-4.598, 3.741, -18.454], [-2.598, 1.019, -18.421], [-7.443, 2.38, -18.33], [-7.448, 5.121, -18.329], [-1.579, 3.738, -16.941], [-5.572, 1.018, -16.938], [-3.546, 2.383, -16.13], [-3.529, 5.096, -16.118], [-6.521, 3.765, -15.817], [-0.75, 1.047, -15.761], [-4.447, 3.738, -14.191], [-1.793, 3.835, -13.894], [-4.721, 1.004, -13.859], [-7.161, 2.257, -13.642], [-7.171, 5.264, -13.542], [-1.736, 1.114, -13.207], [-3.869, 4.185, -11.728], [-5.673, 2.608, -11.611], [-7.603, 4.063, -11.525], [-1.908, 2.722, -11.432], [-3.844, 5.432, -9.68], [-5.754, 1.355, -9.632], [-7.68, 0.018, -9.614], [-1.93, 1.35, -9.55], [-3.841, 4.088, -7.726], [-5.76, 2.724, -7.708], [-7.683, 4.086, -7.695], [-1.92, 2.735, -7.656], [-5.762, 1.369, -5.778], [-1.922, 1.352, -5.757], [-3.85, -0.002, -5.784], [0.01, 0.005, -5.769], [-3.846, 4.08, -3.846], [0.0, 4.08, -3.846], [-1.923, 2.72, -3.846], [-5.77, 2.72, -3.846], [-1.923, 1.36, -1.923], [-5.77, 1.36, -1.923], [0.0, 0.0, -1.923], [-3.846, 0.0, -1.923], [0.0, 4.08, 0.0], [-3.846, 4.08, 0.0], [-5.77, 2.72, 0.0], [-1.923, 2.72, 0.0], [-5.77, 1.36, 1.923], [-1.923, 1.36, 1.923], [-3.846, 0.0, 1.923], [0.0, 0.0, 1.923], [-3.846, 4.08, 3.846], [0.0, 4.08, 3.846], [-1.923, 2.72, 3.846], [-5.77, 2.72, 3.846], [-1.924, 1.356, 5.778], [-5.776, 1.362, 5.788], [-0.009, -0.003, 5.764], [-3.848, 0.002, 5.767], [-3.821, 4.078, 7.681], [-0.032, 4.096, 7.701], [-5.778, 2.769, 7.703], [-1.931, 2.677, 7.742], [-7.703, 0.119, 9.541], [-5.68, 1.368, 9.591], [-3.875, 5.391, 9.624], [-1.916, 1.542, 9.834], [-1.901, 4.224, 11.014], [-6.292, 4.982, 11.836], [-5.404, 2.147, 11.812], [-0.062, 2.414, 11.964], [-3.932, 3.596, 12.929], [-1.123, 0.558, 13.052], [-3.764, 0.752, 13.905], [-1.52, 3.359, 14.099], [-6.527, 2.017, 14.341], [-6.564, 4.759, 14.566], [-4.531, 3.382, 15.387], [-0.775, 0.676, 15.519], [-2.677, 4.754, 16.683], [-2.671, 2.019, 16.698], [-5.458, 0.699, 16.735], [-7.487, 3.338, 16.803], [-4.561, 3.401, 17.958], [-0.756, 0.646, 18.013], [-6.482, 4.748, 19.23], [-6.479, 2.018, 19.236], [-1.729, 3.387, 19.249], [-3.603, 0.659, 19.259], [-0.714, 0.665, 20.522], [-4.584, 3.382, 20.509], [-2.65, 2.026, 21.745], [-2.65, 4.743, 21.746], [-5.566, 0.666, 21.758], [-7.431, 3.381, 21.734], [-4.575, 3.384, 23.067], [-0.737, 0.662, 23.067]]}, "structure_relaxed_in_r2scan": {"lattice_angstrom": [[0.0, 5.44, 0.0], [-7.693, 0.0, 0.0], [0.922, 2.395, 42.609]], "species": ["Zr", "Zr", "Zn", "Zn", "Zn", "Zn", "Zn", "Zn", "Zr", "Zr", "Si", "Zr", "Zr", "Si", "Si", "Si", "Si", "Si", "Si", "Si", "Si", "Si", "Si", "Si", "Si", "Si", "Si", "Si", "Si", "Si", "Si", "Si", "Si", "Si", "Si", "Si", "Si", "Si", "Si", "Si", "Si", "Si", "Si", "Si", "Si", "Si", "Si", "Si", "Si", "Si", "Si", "Si", "Si", "Si", "Si", "Si", "Si", "Si", "Si", "Si", "Si", "Si", "Si", "Si", "Zr", "Zr", "Si", "Si", "Si", "Si", "Zr", "Zr", "Zn", "Zn", "Zn", "Zn", "Zn", "Zn", "Zr", "Zr", "Zn", "Zn", "Zn", "Zn", "Zr", "Zr", "Zn", "Zn", "Zn", "Zn", "Zr", "Zr", "Zn", "Zn"], "cartesian_positions_angstrom": [[-4.609, 3.715, -18.46], [-2.582, 0.984, -18.431], [-7.434, 2.347, -18.326], [-7.437, 5.085, -18.337], [-1.562, 3.71, -16.9], [-5.584, 0.984, -16.911], [-3.549, 2.346, -16.117], [-3.542, 5.062, -16.092], [-6.484, 3.735, -15.84], [-0.79, 0.99, -15.802], [-4.453, 3.689, -14.173], [-1.81, 3.829, -13.864], [-4.779, 0.969, -13.847], [-7.204, 2.227, -13.692], [-7.19, 5.224, -13.572], [-1.748, 1.127, -13.211], [-3.9, 4.225, -11.736], [-5.668, 2.6, -11.644], [-7.596, 4.07, -11.522], [-1.933, 2.766, -11.414], [-3.841, 5.449, -9.675], [-5.746, 1.38, -9.631], [-7.665, 0.036, -9.626], [-1.919, 1.36, -9.557], [-3.837, 4.1, -7.725], [-5.756, 2.735, -7.71], [-7.68, 4.097, -7.705], [-1.916, 2.742, -7.665], [-5.763, 1.374, -5.78], [-1.92, 1.36, -5.762], [-3.846, 0.002, -5.782], [0.009, 0.006, -5.773], [-3.846, 4.08, -3.846], [0.0, 4.08, -3.846], [-1.923, 2.72, -3.846], [-5.77, 2.72, -3.846], [-1.923, 1.36, -1.923], [-5.77, 1.36, -1.923], [0.0, 0.0, -1.923], [-3.846, 0.0, -1.923], [0.0, 4.08, 0.0], [-3.846, 4.08, 0.0], [-5.77, 2.72, 0.0], [-1.923, 2.72, 0.0], [-5.77, 1.36, 1.923], [-1.923, 1.36, 1.923], [-3.846, 0.0, 1.923], [0.0, 0.0, 1.923], [-3.846, 4.08, 3.846], [0.0, 4.08, 3.846], [-1.923, 2.72, 3.846], [-5.77, 2.72, 3.846], [-1.93, 1.351, 5.763], [-5.798, 1.363, 5.79], [-0.019, -0.016, 5.768], [-3.865, 0.007, 5.75], [-3.847, 4.073, 7.646], [-0.07, 4.099, 7.723], [-5.808, 2.772, 7.7], [-1.965, 2.658, 7.719], [-7.781, 0.131, 9.583], [-5.679, 1.365, 9.6], [-3.882, 5.35, 9.596], [-2.021, 1.553, 9.832], [-1.954, 4.189, 11.096], [-6.191, 4.981, 11.802], [-5.343, 2.164, 11.834], [0.005, 2.475, 12.028], [-3.926, 3.598, 13.036], [-1.04, 0.578, 13.05], [-3.695, 0.768, 13.924], [-1.463, 3.379, 14.169], [-6.498, 2.028, 14.349], [-6.489, 4.8, 14.553], [-4.507, 3.377, 15.437], [-0.761, 0.679, 15.518], [-2.661, 4.771, 16.693], [-2.648, 2.031, 16.715], [-5.43, 0.719, 16.796], [-7.472, 3.36, 16.821], [-4.534, 3.409, 17.977], [-0.755, 0.654, 18.02], [-6.476, 4.754, 19.241], [-6.477, 2.026, 19.25], [-1.722, 3.388, 19.294], [-3.574, 0.662, 19.293], [-0.707, 0.671, 20.529], [-4.575, 3.387, 20.513], [-2.649, 2.029, 21.757], [-2.651, 4.744, 21.76], [-5.592, 0.669, 21.748], [-7.412, 3.392, 21.745], [-4.572, 3.385, 23.074], [-0.741, 0.668, 23.076]]}}, {"contact_face": "(100)", "contact_strains_percent": [4.8, -1.2], "area_angstrom2": 83.7, "formula": "Si102Zn42Zr27", "electron_barrier_eV": 0.33, "hole_barrier_eV": 0.79, "interface_energy_J_per_m2": 0.44, "rough_electron_barriers_at_the_semiconductors_upper_and_lower_faces_from_the_field_in_its_middle_eV": [0.43, 0.23], "depth_of_the_deepest_atom_whose_bonding_differs_from_the_bulks_angstrom": 5.8, "k_mesh": [4, 4, 1], "largest_force_eV_per_angstrom": 0.098, "relaxation_settled": true, "thickest_mixed_layer_angstrom": 2.1, "contact_atoms": 69, "contact_atoms_over_3.6_angstrom_from_the_semiconductors": 40, "structure_from_the_learned_potential": {"lattice_angstrom": [[-7.693, 0.0, 0.0], [-3.846, -10.879, 0.0], [-0.748, -0.509, 37.543]], "species": ["Zn", "Zn", "Zn", "Zn", "Zn", "Zn", "Zr", "Zr", "Zr", "Zn", "Zn", "Zn", "Zn", "Zn", "Zn", "Si", "Zr", "Zr", "Si", "Si", "Si", "Si", "Si", "Si", "Si", "Zr", "Zr", "Si", "Si", "Si", "Si", "Si", "Si", "Si", "Si", "Si", "Si", "Si", "Si", "Si", "Si", "Si", "Si", "Si", "Si", "Si", "Si", "Si", "Si", "Si", "Si", "Si", "Si", "Si", "Si", "Si", "Si", "Si", "Si", "Si", "Si", "Si", "Si", "Si", "Si", "Si", "Si", "Si", "Si", "Si", "Si", "Si", "Si", "Si", "Si", "Si", "Si", "Si", "Si", "Si", "Si", "Si", "Si", "Si", "Si", "Si", "Si", "Si", "Si", "Si", "Si", "Si", "Si", "Si", "Si", "Si", "Si", "Si", "Si", "Si", "Si", "Si", "Si", "Si", "Si", "Si", "Si", "Si", "Si", "Si", "Si", "Si", "Si", "Si", "Zr", "Zr", "Si", "Si", "Si", "Si", "Si", "Si", "Si", "Zr", "Zr", "Zr", "Zn", "Zn", "Zn", "Zn", "Zn", "Zn", "Zr", "Zr", "Zr", "Zn", "Zn", "Zn", "Zn", "Zn", "Zn", "Zr", "Zr", "Zr", "Zn", "Zn", "Zn", "Zn", "Zn", "Zn", "Zr", "Zr", "Zr", "Zn", "Zn", "Zn", "Zn", "Zn", "Zn", "Zr", "Zr", "Zr", "Zn", "Zn", "Zn", "Zn", "Zn", "Zn", "Zr", "Zr", "Zr"], "cartesian_positions_angstrom": [[-5.453, -4.06, -15.371], [-3.468, -2.162, -15.359], [-1.577, -0.295, -15.349], [-3.487, -9.472, -15.323], [-7.346, -5.86, -15.276], [-9.264, -7.618, -15.26], [-6.37, -8.505, -14.336], [-6.299, -1.414, -14.223], [-2.646, -4.864, -14.169], [-1.441, -2.08, -13.687], [-7.515, -4.008, -13.643], [-3.612, -7.636, -13.638], [-9.276, -9.595, -13.65], [-3.39, -0.274, -13.56], [-5.384, -5.78, -13.421], [-3.832, -2.62, -12.79], [-4.414, -10.236, -12.458], [-8.17, -6.606, -12.366], [-5.86, -3.519, -11.928], [-7.449, -9.374, -11.93], [-1.619, -3.966, -11.81], [-5.665, -7.793, -11.726], [-7.639, -1.914, -11.736], [-3.219, -6.126, -11.695], [-9.918, -8.488, -11.514], [-5.313, -0.608, -11.392], [-2.343, -1.497, -10.7], [-5.624, -9.426, -9.836], [-7.772, -5.538, -9.779], [-7.6, -0.117, -9.693], [-5.838, -4.176, -9.659], [-3.86, -5.424, -9.554], [-1.947, -4.11, -9.431], [-9.684, -9.46, -9.416], [-7.656, -10.618, -9.346], [-5.772, -2.719, -7.776], [-5.728, -8.183, -7.775], [-7.656, -6.804, -7.774], [-7.688, -1.362, -7.695], [-3.853, -6.8, -7.67], [-3.861, -1.334, -7.627], [-1.929, -2.652, -7.625], [-9.607, -8.09, -7.572], [-9.612, -9.529, -5.734], [-5.758, -9.51, -5.808], [-5.78, -4.052, -5.802], [-1.915, -4.104, -5.762], [-7.67, -5.462, -5.808], [-3.868, -5.422, -5.764], [-3.835, 0.02, -5.726], [0.003, 0.005, -5.774], [-7.693, -6.8, -3.846], [-3.846, -6.8, -3.846], [-3.846, -1.36, -3.846], [-7.693, -1.36, -3.846], [-5.77, -2.72, -3.846], [-1.923, -2.72, -3.846], [-5.77, -8.159, -3.846], [-9.616, -8.159, -3.846], [-5.77, -4.08, -1.923], [-1.923, -4.08, -1.923], [-5.77, -9.519, -1.923], [-9.616, -9.519, -1.923], [-3.846, 0.0, -1.923], [0.0, 0.0, -1.923], [-3.846, -5.44, -1.923], [-7.693, -5.44, -1.923], [-3.846, -1.36, 0.0], [-7.693, -1.36, 0.0], [-3.846, -6.8, 0.0], [-7.693, -6.8, 0.0], [-5.77, -8.159, 0.0], [-9.616, -8.159, 0.0], [-1.923, -2.72, 0.0], [-5.77, -2.72, 0.0], [-5.77, -9.519, 1.923], [-9.616, -9.519, 1.923], [-1.923, -4.08, 1.923], [-5.77, -4.08, 1.923], [-3.846, -5.44, 1.923], [-7.693, -5.44, 1.923], [0.0, 0.0, 1.923], [-3.846, 0.0, 1.923], [-3.846, -6.8, 3.846], [-7.693, -6.8, 3.846], [-7.693, -1.36, 3.846], [-3.846, -1.36, 3.846], [-1.923, -2.72, 3.846], [-5.77, -2.72, 3.846], [-9.616, -8.159, 3.846], [-5.77, -8.159, 3.846], [-1.917, -4.021, 5.807], [-5.788, -4.071, 5.757], [-9.63, -9.574, 5.716], [-5.762, -9.575, 5.762], [0.009, -0.053, 5.826], [-3.865, -0.022, 5.792], [-7.709, -5.423, 5.761], [-3.83, -5.412, 5.781], [-1.87, -2.58, 7.709], [-7.656, -6.881, 7.594], [-9.54, -8.242, 7.61], [-3.791, -6.917, 7.635], [-5.707, -8.193, 7.653], [-5.741, -2.773, 7.758], [-3.831, -1.277, 7.81], [-7.66, -1.222, 7.907], [-4.135, -4.718, 8.364], [-2.133, -4.121, 9.434], [-6.144, -4.361, 9.578], [-8.151, -5.725, 9.539], [-9.474, -9.45, 9.638], [-7.244, -10.848, 9.776], [-5.465, -9.172, 9.763], [-6.143, -1.312, 10.235], [-4.107, -6.108, 10.623], [-0.981, -0.483, 10.775], [-9.23, -7.315, 10.974], [-4.921, -3.518, 11.369], [-8.168, -2.776, 11.568], [-5.997, -7.873, 11.583], [-2.388, -4.314, 11.74], [-8.46, -10.268, 11.719], [-3.401, -9.187, 11.873], [-7.089, -5.392, 12.116], [-3.142, -1.637, 12.121], [-2.396, -6.365, 13.195], [-8.074, -8.133, 13.187], [-6.195, -9.893, 13.205], [-6.205, -2.621, 13.276], [-0.329, -0.875, 13.266], [-4.276, -4.697, 13.393], [-1.342, -3.574, 14.052], [-5.195, -7.282, 14.043], [-9.093, -10.862, 14.118], [-8.107, -6.314, 14.96], [-4.239, -9.931, 14.971], [-2.339, -0.872, 14.972], [-4.224, -2.69, 14.978], [-10.02, -8.144, 14.992], [-6.218, -4.508, 15.009], [-3.275, -5.427, 15.927], [-7.127, -1.796, 15.933], [-7.146, -9.029, 15.914], [-4.251, -8.136, 16.802], [-8.108, -4.526, 16.813], [-4.243, -0.885, 16.806], [-6.171, -6.331, 16.793], [-2.319, -2.693, 16.806], [-10.025, -9.945, 16.813], [-5.2, -3.606, 17.728], [-5.205, -10.847, 17.701], [-9.068, -7.231, 17.719], [-6.173, -8.127, 18.621], [-2.328, -4.515, 18.634], [-6.168, -0.887, 18.624], [-4.249, -6.32, 18.634], [-8.089, -2.697, 18.628], [-8.093, -9.944, 18.621], [-7.154, -5.429, 19.504], [-3.272, -1.784, 19.513], [-3.293, -9.035, 19.524], [-8.104, -8.137, 20.444], [-4.233, -4.512, 20.458], [-0.385, -0.894, 20.441], [-2.342, -6.324, 20.476], [-6.171, -2.699, 20.456], [-6.156, -9.924, 20.415], [-1.346, -3.61, 21.33], [-9.065, -10.86, 21.307], [-5.21, -7.181, 21.349]]}, "structure_relaxed_in_r2scan": {"lattice_angstrom": [[-7.693, 0.0, 0.0], [-3.846, -10.879, 0.0], [-0.736, -0.524, 37.569]], "species": ["Zn", "Zn", "Zn", "Zn", "Zn", "Zn", "Zr", "Zr", "Zr", "Zn", "Zn", "Zn", "Zn", "Zn", "Zn", "Si", "Zr", "Zr", "Si", "Si", "Si", "Si", "Si", "Si", "Si", "Zr", "Zr", "Si", "Si", "Si", "Si", "Si", "Si", "Si", "Si", "Si", "Si", "Si", "Si", "Si", "Si", "Si", "Si", "Si", "Si", "Si", "Si", "Si", "Si", "Si", "Si", "Si", "Si", "Si", "Si", "Si", "Si", "Si", "Si", "Si", "Si", "Si", "Si", "Si", "Si", "Si", "Si", "Si", "Si", "Si", "Si", "Si", "Si", "Si", "Si", "Si", "Si", "Si", "Si", "Si", "Si", "Si", "Si", "Si", "Si", "Si", "Si", "Si", "Si", "Si", "Si", "Si", "Si", "Si", "Si", "Si", "Si", "Si", "Si", "Si", "Si", "Si", "Si", "Si", "Si", "Si", "Si", "Si", "Si", "Si", "Si", "Si", "Si", "Si", "Zr", "Zr", "Si", "Si", "Si", "Si", "Si", "Si", "Si", "Zr", "Zr", "Zr", "Zn", "Zn", "Zn", "Zn", "Zn", "Zn", "Zr", "Zr", "Zr", "Zn", "Zn", "Zn", "Zn", "Zn", "Zn", "Zr", "Zr", "Zr", "Zn", "Zn", "Zn", "Zn", "Zn", "Zn", "Zr", "Zr", "Zr", "Zn", "Zn", "Zn", "Zn", "Zn", "Zn", "Zr", "Zr", "Zr", "Zn", "Zn", "Zn", "Zn", "Zn", "Zn", "Zr", "Zr", "Zr"], "cartesian_positions_angstrom": [[-5.491, -4.045, -15.387], [-3.482, -2.161, -15.326], [-1.574, -0.282, -15.349], [-3.485, -9.459, -15.346], [-7.406, -5.834, -15.251], [-9.286, -7.592, -15.252], [-6.369, -8.484, -14.366], [-6.299, -1.395, -14.203], [-2.669, -4.837, -14.082], [-1.425, -2.011, -13.643], [-7.548, -4.027, -13.582], [-3.629, -7.622, -13.663], [-9.304, -9.573, -13.638], [-3.411, -0.241, -13.577], [-5.453, -5.772, -13.44], [-3.814, -2.537, -12.754], [-4.448, -10.213, -12.491], [-8.141, -6.67, -12.346], [-5.854, -3.464, -11.921], [-7.432, -9.341, -11.943], [-1.68, -3.92, -11.795], [-5.605, -7.718, -11.751], [-7.652, -1.859, -11.64], [-3.259, -6.18, -11.687], [-9.946, -8.517, -11.537], [-5.327, -0.591, -11.38], [-2.374, -1.458, -10.632], [-5.591, -9.414, -9.894], [-7.751, -5.568, -9.778], [-7.612, -0.234, -9.746], [-5.828, -4.19, -9.659], [-3.839, -5.436, -9.543], [-1.918, -4.134, -9.414], [-9.745, -9.488, -9.43], [-7.657, -10.551, -9.336], [-5.774, -2.738, -7.776], [-5.729, -8.212, -7.792], [-7.654, -6.821, -7.777], [-7.685, -1.365, -7.686], [-3.863, -6.81, -7.662], [-3.875, -1.331, -7.658], [-1.93, -2.652, -7.623], [-9.617, -8.102, -7.58], [-9.607, -9.53, -5.736], [-5.762, -9.517, -5.807], [-5.778, -4.06, -5.798], [-1.914, -4.109, -5.763], [-7.668, -5.474, -5.814], [-3.867, -5.428, -5.764], [-3.836, 0.005, -5.736], [0.007, 0.009, -5.77], [-7.693, -6.8, -3.846], [-3.846, -6.8, -3.846], [-3.846, -1.36, -3.846], [-7.693, -1.36, -3.846], [-5.77, -2.72, -3.846], [-1.923, -2.72, -3.846], [-5.77, -8.159, -3.846], [-9.616, -8.159, -3.846], [-5.77, -4.08, -1.923], [-1.923, -4.08, -1.923], [-5.77, -9.519, -1.923], [-9.616, -9.519, -1.923], [-3.846, 0.0, -1.923], [0.0, 0.0, -1.923], [-3.846, -5.44, -1.923], [-7.693, -5.44, -1.923], [-3.846, -1.36, 0.0], [-7.693, -1.36, 0.0], [-3.846, -6.8, 0.0], [-7.693, -6.8, 0.0], [-5.77, -8.159, 0.0], [-9.616, -8.159, 0.0], [-1.923, -2.72, 0.0], [-5.77, -2.72, 0.0], [-5.77, -9.519, 1.923], [-9.616, -9.519, 1.923], [-1.923, -4.08, 1.923], [-5.77, -4.08, 1.923], [-3.846, -5.44, 1.923], [-7.693, -5.44, 1.923], [0.0, 0.0, 1.923], [-3.846, 0.0, 1.923], [-3.846, -6.8, 3.846], [-7.693, -6.8, 3.846], [-7.693, -1.36, 3.846], [-3.846, -1.36, 3.846], [-1.923, -2.72, 3.846], [-5.77, -2.72, 3.846], [-9.616, -8.159, 3.846], [-5.77, -8.159, 3.846], [-1.914, -4.029, 5.804], [-5.787, -4.068, 5.754], [-9.624, -9.57, 5.722], [-5.741, -9.58, 5.751], [0.024, -0.06, 5.831], [-3.848, -0.016, 5.797], [-7.703, -5.433, 5.765], [-3.834, -5.414, 5.778], [-1.829, -2.605, 7.713], [-7.626, -6.913, 7.595], [-9.538, -8.246, 7.624], [-3.784, -6.908, 7.627], [-5.681, -8.228, 7.657], [-5.742, -2.764, 7.741], [-3.81, -1.306, 7.79], [-7.64, -1.199, 7.923], [-4.103, -4.682, 8.365], [-2.034, -4.205, 9.415], [-6.12, -4.317, 9.603], [-8.06, -5.775, 9.553], [-9.883, -9.446, 9.611], [-7.127, -11.002, 9.817], [-5.504, -9.182, 9.788], [-6.164, -1.312, 10.304], [-4.093, -6.099, 10.595], [-1.038, -0.51, 10.799], [-9.287, -7.304, 10.963], [-4.86, -3.518, 11.38], [-8.176, -2.768, 11.578], [-5.962, -7.81, 11.589], [-2.448, -4.255, 11.716], [-8.479, -10.218, 11.6], [-3.503, -9.18, 11.914], [-7.048, -5.364, 12.144], [-3.16, -1.617, 12.213], [-2.399, -6.34, 13.166], [-8.072, -8.094, 13.13], [-6.217, -9.877, 13.191], [-6.166, -2.582, 13.264], [-0.314, -0.857, 13.27], [-4.308, -4.685, 13.434], [-1.339, -3.562, 14.052], [-5.21, -7.269, 14.068], [-9.107, -10.813, 14.063], [-8.105, -6.304, 14.96], [-4.236, -9.919, 14.973], [-2.336, -0.846, 14.992], [-4.219, -2.678, 14.995], [-10.024, -8.115, 14.978], [-6.237, -4.473, 15.032], [-3.264, -5.422, 15.962], [-7.133, -1.771, 15.95], [-7.158, -9.016, 15.928], [-4.247, -8.126, 16.818], [-8.111, -4.516, 16.831], [-4.255, -0.873, 16.813], [-6.179, -6.313, 16.816], [-2.318, -2.678, 16.823], [-10.007, -9.924, 16.803], [-5.207, -3.594, 17.747], [-5.199, -10.825, 17.702], [-9.066, -7.222, 17.729], [-6.162, -8.12, 18.644], [-2.318, -4.507, 18.658], [-6.16, -0.882, 18.641], [-4.237, -6.309, 18.648], [-8.104, -2.681, 18.641], [-8.098, -9.928, 18.629], [-7.177, -5.442, 19.518], [-3.243, -1.774, 19.529], [-3.302, -9.028, 19.537], [-8.094, -8.127, 20.475], [-4.22, -4.488, 20.487], [-0.384, -0.885, 20.45], [-2.333, -6.315, 20.501], [-6.187, -2.708, 20.472], [-6.156, -9.923, 20.43], [-1.338, -3.596, 21.379], [-9.061, -10.864, 21.297], [-5.187, -7.141, 21.375]]}}], "notes_on_the_results": {"notes": ["at electron barriers under 0.11 eV the Fermi level is inside r²SCAN's own conduction band, whose electrons may hold the barrier up", "in all of its cells the two crystals have mixed, so the interface isn't abrupt: the barrier there is that of the mixed layer found, and not of the contact's own crystal and face, and the interface energy includes the heat of that reaction, as far as this thin cell and short search let it go", "the search could add or remove atoms at the chemical potentials given, as if from a reservoir, and the interface energy includes what that gained; had the two crystals been their only source, with pure elements left over, the same cells would give 0.59 J/m², or less if those elements reacted in turn"]}, "run_times": ["structure search with the learned potential PET-MAD, 3 runs (94 to 173 atoms): 333 to 900 s each on 16 vCPUs (AMD EPYC).", "r²SCAN relaxation in our DFT code, 3 runs (94 to 173 atoms): 59 to 289 s each on 16 vCPUs (AMD EPYC).", "r²SCAN single point in our DFT code (173 atoms): 1,953 s on 16 vCPUs (AMD EPYC).", "r²SCAN single point in our DFT code, 2 runs (94 to 171 atoms): 170 to 296 s each on 16 vCPUs (AMD EPYC)."]}